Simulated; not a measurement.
{"formula": "La2NiAl", "space_group": "R3m", "property": "plasma frequency and Fermi velocity", "method": {"name": "r²SCAN", "program": "The DFT code and BoltzTraP2 26.3.1", "known_error": "In our tests on 28 metals, its plasma frequencies missed the measured ones by 13% in the median and were mostly too high, most of all in the magnets Fe and FeSn, at 1.7 and 2.6 times the measured."}, "notes": ["BoltzTraP2 interpolated the bands from 264 irreducible k-points. The sums over the Fermi surface are at 300 K, without spin–orbit coupling. The plasma frequency is Drude's, unscreened. All electrons are taken to have one mean free path λ, which isn't calculated. Correlations that make electrons heavier are left out."], "structure": {"cell": {"a": 4.453, "c": 17.114}, "sites": [["La", "3a", 0, 0, 0], ["La", "3a", 0, 0, 0.2006], ["Ni", "3a", 0, 0, 0.4261], ["Al", "3a", 0, 0, 0.7698]], "relaxed_in": "r²SCAN", "starting_structure": "a calculated one from the Alexandria database"}, "values": {"plasma_frequency_eV": 3.31, "rms_fermi_velocity_1e5_m_per_s": 3.16, "resistivity_times_mean_free_path_1e-16_ohm_m2": 15.0, "lowest_plasma_frequency_eV": 3.24, "highest_plasma_frequency_eV": 3.46, "resistivity_times_mean_free_path_along_best_axis_1e-16_ohm_m2": 13.5, "resistivity_times_mean_free_path_along_worst_axis_1e-16_ohm_m2": 15.8}, "ground_state": {"method": "r²SCAN", "program": "dft", "energy_above_hull_meV_per_atom": 92, "magnetic_order": "none"}, "notes_on_the_results": {"notes": ["The plasma frequency is 3.24 eV in the ab plane and 3.46 along c, with a root mean square of 3.31. On their own k-mesh, these sums have 1.03 states per eV and atom at the Fermi level.", "The resistivity times λ is 15.8 × 10⁻¹⁶ Ω m² in the ab plane and 13.5 along c, with a harmonic mean of 15.0."]}, "run_times": {"this_property": ["r²SCAN single point with band energies, 3 runs (4 atoms, 500 k-points): from 20 s (bands at 98 k-points) to 38 s (bands at 320 k-points) on 4 vCPUs (Intel Xeon), summing to 85 s.", "BoltzTraP2, band interpolation and Boltzmann transport, 2 runs (4 atoms, 4 bands): 3 s (98 irreducible k-points) and 3 s (264 irreducible k-points) on 4 vCPUs (AMD EPYC).", "Together these used 6.1 vCPU-minutes."]}}